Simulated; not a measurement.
{"formula": "YRhAs", "space_group": "P-62m", "property": "electric field gradients and quadrupole couplings", "method": {"name": "r²SCAN", "program": "dft", "known_error": "In our tests on 74 crystals, 83 quadrupole couplings of various elements lay typically 10% from the measured ones, and within 25% four times in five, though small ones can be far off."}, "notes": ["The gradients are for atoms at rest. Vzz is the tensor's principal value of largest size. A coupling is the size of eQVzz/h, for the isotope's tabulated quadrupole moment Q (Stone, IAEA, INDC(NDS)-0833, 2021). A site's number counts its element's sites in the structure's order."], "caution": "Some of these results are doubtful; see the notes after them.", "structure": {"cell": {"a": 6.851, "c": 4.062}, "sites": [["Y", "3f", 0.4156, 0, 0], ["Rh", "3g", 0.7593, 0, 0.5], ["As", "1a", 0, 0, 0], ["As", "2d", "1/3", "2/3", 0.5]], "relaxed_in": "r²SCAN", "starting_structure": "a calculated one from the Alexandria database"}, "values": {"sites": {"Y": {"Vzz_1e21_V_per_m2": 1.76, "asymmetry": 0.25}, "Rh": {"Vzz_1e21_V_per_m2": -2.88, "asymmetry": 0.63}, "As1": {"Vzz_1e21_V_per_m2": 0.95, "asymmetry": 0.0, "Vzz_axis": "along c", "isotope": "75As", "quadrupole_coupling_size_MHz": 7.13, "highest_NQR_line_MHz": 3.57}, "As2": {"Vzz_1e21_V_per_m2": -11.0, "asymmetry": 0.0, "Vzz_axis": "along c", "isotope": "75As", "quadrupole_coupling_size_MHz": 82.5, "highest_NQR_line_MHz": 41.2}}}, "ground_state": {"method": "r²SCAN", "program": "dft", "energy_above_hull_meV_per_atom": 47, "magnetic_order": "none"}, "notes_on_the_results": {"notes": ["By Löwdin's projections, As1's p orbital along the axis of Vzz holds 1.23 electrons, and the two across it 1.22 each on average; As2's p orbital along the axis of Vzz holds 1.34 electrons, and the two across it 1.25 each on average. These counts move charge from anions to cations, so they compare only between sites with like neighbours, and to about 0.03 electron. In our tests an imbalance of under 0.2 electron followed the gradient poorly.", "At Y and Rh, a coarser mesh of k-points may change the gradient by up to a quarter, or by 0.04 × 10²¹ V/m² where it is small.", "The remaining notes are on the crystal's structure and ground state.", "Another structure of this formula, one built by analogy with a form of CeRhAs, in space group Pnma, lies 5 meV per atom below the crystal."]}, "run_times": {"this_property": ["r²SCAN single point with electric field gradients (9 atoms, 2,880 k-points): 23 s on 16 vCPUs (AMD EPYC).", "r²SCAN single point with electric field gradients (9 atoms, 1,600 k-points): 45 s on 4 vCPUs (AMD EPYC).", "r²SCAN single point (9 atoms, 588 k-points): 25 s on 4 vCPUs (AMD EPYC).", "Together these used 11 vCPU-minutes."]}}